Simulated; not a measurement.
{"formula": "Tl3VSe4", "space_group": "I-43m", "property": "point defect", "of": {"defect": "Fe on V's site"}, "method": {"name": "DD-RSH-CAM supercell at one k-point, with the atoms held where r²SCAN+rVV10 left them after a search in PBEsol, and corrected for its size", "program": "VASP 6.6.1, with our DFT code for the band gap and the permittivities, and pydefect 0.10.1 for the correction", "known_error": "Only four levels of V to Ni in semiconductors were checked, which were 0.5 eV from measured ones on average and up to 1.2."}, "notes": ["Charges from +3 to −3 were calculated, in a supercell of 48 atoms whose images lie 10.9 Å apart. There, at one mean-value k-point, away from Γ, VASP relaxed 35 defect structures with PBEsol, and then, with r²SCAN+rVV10, the best at each charge that the defect held. A relaxation stops, often at its first step in the second functional, once it is predicted to gain under 4 meV more in the first or 8 meV in the second, and that gain is counted. One that runs out of steps may have up to 50 meV left. The size correction (after Kumagai and Oba) uses a static permittivity of 21.", "VASP then ran DD-RSH-CAM on six of the defect's structures and on the perfect cell, with the atoms held. Those are the states that were stable in r²SCAN or might become so, with any other spin that lay lowest in PBEsol but that neither of the two could hold, and the hybrid hasn't tested any other charge. The valence-band top is the perfect cell's highest level, moved by r²SCAN's step from its k-point to the true top, and the gap of 2.6 eV is DD-RSH-CAM's by our DFT code. These values leave out spin–orbit coupling, which narrows the ground state's gap by 0.02 eV. DD-RSH-CAM's share of exact exchange falls from 100% at short range to 12% at long range, which is the inverse of the crystal's electronic permittivity, and is half way between at 0.4 Å. Where a band edge is made of d levels whose shell isn't full, DD-RSH-CAM's gap can be far too wide: by 1 to 3 eV in the monoxides from MnO to NiO (Liu et al., 2020, J. Phys.: Condens. Matter 32, 015502). In our tests it is 0.7 eV too wide in TiO₂, whose shell is empty, and in LiCoO₂, whose cobalt has no moment, it is 6.5 eV where HSE06 gives 4.2.", "The remaining notes are on the crystal's structure and ground state.", "The gap in r²SCAN+rVV10 is typically 20 to 30% too narrow, by our tests."], "caution": "Some of these results are doubtful; see the notes after them.", "structure": {"cell": {"a": 7.729}, "sites": [["Tl", "6b", 0, 0.5, 0.5], ["V", "2a", 0, 0, 0], ["Se", "8c", 0.1703, 0.1703, 0.1703]], "relaxed_in": "r²SCAN+rVV10", "starting_structure": "a calculated one from the Materials Project"}, "values": {"stable_charges": null, "transition_levels": null}, "ground_state": {"method": "r²SCAN+rVV10", "program": "our DFT code", "energy_above_hull_meV_per_atom": 0, "magnetic_order": "none"}, "notes_on_the_results": {"notes": ["Its levels in DD-RSH-CAM aren't settled, since not every run finished soundly.", "Counting from the valence-band top, the study from r²SCAN+rVV10's energies, in HSE06's gap of 2.3 eV, has (+3/+1) at 0.19 eV; (+1/0) at 0.86 eV; (0/−1) at 0.95 eV; (−1/−2) at 1.05 eV. That puts (+3/+1) 2.11 eV, (+1/0) 1.44 eV, (0/−1) 1.36 eV and (−1/−2) 1.26 eV below HSE06's conduction-band bottom.", "These further numbers aren't settled. By DD-RSH-CAM's own states, at +3, +1, 0 and −2, (0/−2) lies 0.13 eV above the valence-band top. The energy of so spread a hole depends on the cell. At its one k-point, the perfect crystal's highest filled level lies 0.06 eV below the valence-band top, and the hole gains up to 0.19 eV by exchange with itself."]}, "run_times": {"this_property": ["Our DFT code, r²SCAN DFPT permittivity and Born charges with their ground state (8 atoms, 4×4×4 k-mesh, further k-points of its own for the field's response): 50 s on 4 vCPUs (AMD EPYC).", "Our DFT code, RPA@r²SCAN dielectric matrix at one q-point with its ground state (8 atoms, 2 k-points, 963 empty bands, 150 eV screening cutoff): 10 s on 16 vCPUs (AMD EPYC).", "Our DFT code, DD-RSH-CAM single point (8 atoms, 4×4×4 k-mesh): 40 s on 16 vCPUs (Intel Xeon).", "Our DFT code, r²SCAN single point, 2 runs (8 atoms): 6 s (4×4×4 k-mesh) and 10 s (6×6×6 k-mesh) on 4 vCPUs (AMD EPYC).", "Our DFT code, r²SCAN single point with band energies, 2 runs (8 atoms, 4×4×4 k-mesh): 10 s (bands at 19 k-points) and 11 s (bands at 7 k-points) on 4 vCPUs (AMD EPYC).", "Our DFT code, HSE06 single point (8 atoms, 4×4×4 k-mesh): 25 s on 16 vCPUs (Intel Xeon).", "Our DFT code, r²SCAN single point with band energies (8 atoms, 5×5×5 k-mesh, bands at 4 k-points): 14 s on 4 vCPUs (Intel Xeon).", "Our DFT code, r²SCAN DFPT Γ-point phonons, permittivity and Born charges with their ground state (8 atoms, 4×4×4 k-mesh, further k-points of its own for the field's response): 1.7 min on 4 vCPUs (Intel Xeon).", "pydefect, finite-size charge corrections, 41 runs: 1 to 3 s each on 4 vCPUs, summing to 74 s.", "Its runs, timed or not, include those on the perfect crystal, and the semilocal search for the defect's structures."]}}